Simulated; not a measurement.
{"material": "amorphous SiO₂/largely crystalline HfO₂ with an oxide layer of 50% In and 50% Na", "family": "dipole layers between amorphous silica and largely crystalline hafnia", "design": {"dopant": "Na", "codopant": "In", "share": 50}, "added_cations_1e14_per_cm2": {"In": 3.63, "Na": 3.63}, "method": "Learned potentials made this structure. NEP89 quenched the two films, and PET-MAD relaxed them, and then, with every mass set to 25 u, melted the middle of the stack at 5000 K, held it at 3200 K for 4.5 ps, cooled it to 1400 K in 9 ps and then to 100 K, and relaxed it. r²SCAN at 500 eV (PAW, Γ point, dipole correction) then relaxed it for up to 12 steps, towards 0.12 eV/Å. Atoms tagged 0 stayed where the potentials put them, and those tagged 2 moved as one body. The undoped stacks' and crystalline oxides' values were calculated beforehand in the DFT code, with the same PAW files. A threshold shift is the vacuum step of a blank, which is the same stack with a layer of HfO₂, less this stack's.", "check_against_measurements": "This method missed its check: for six elements, differences between mean shifts were 0.32 V off, where 0.25 was allowed and predicting no change gives 0.44. That supports a large change's direction, and not its size. The other quantities are unchecked. No measured shift was compared for In. No measured shift was compared for Na.", "limits": "There is no silicon channel, gate metal or fixed charge, and the layer was put at the interface by hand. The potentials have no explicit long-range electrostatics. PET-MAD's energies favour large dipoles more than r²SCAN's do, so it probably exaggerates differences between layers. The slab's free faces can set its gap. The melt's height is fixed by an assumed volume for each oxide, which the added thickness mostly repeats.", "note": "This is one small glass. Its step scatters from glass to glass by 0.6 to 1.2 V, depending on the layer, so only the mean of many is a prediction. A state's shares are as the DFT code divides it among the atoms, and another division would give other shares.", "zero_of_the_shifts": "The blank only adds HfO₂ to HfO₂, which should shift nothing, yet its vacuum step lies 0.26 ± 0.05 V from that of the stack with no layer, for an unknown cause. So the zero of these shifts is unsure by about that much, and those from the blank were mostly more negative than the measured ones.", "threshold_shift_of_all_cells_V": {"mean": -0.918, "standard_error": 0.085, "cells": 128, "mean_from_the_stack_with_no_layer": -0.653}, "r2SCAN": {"vacuum_step_hafnia_less_silica_eV": -0.684, "slab_gap_eV": 3.492, "highest_filled_state_shares": {"O": 0.94, "Si": 0.0, "Hf": 0.03, "Na": 0.01, "In": 0.01}, "lowest_empty_state_shares": {"O": 0.55, "Si": 0.03, "Hf": 0.08, "Na": 0.07, "In": 0.28}, "threshold_shift_V": -0.084, "largest_force_left_eV_per_angstrom": 0.493, "dopants": {"In": {"effective_coordination_number": 4.49, "oxygen_bond_angstrom": 2.103, "share_of_its_oxygens_on_Si": 0.18, "share_of_its_oxygens_on_Hf": 0.76}, "Na": {"effective_coordination_number": 3.83, "oxygen_bond_angstrom": 2.388, "share_of_its_oxygens_on_Si": 0.53, "share_of_its_oxygens_on_Hf": 0.4}}, "Si_O_Si_bridges": 47, "oxygens_on_one_Si": 3, "O_O_bonds": 0}, "structure_from_the_learned_potentials": {"cell_angstrom": [10.5, 10.5, 29.0], "elements": "O Si Si O O Si Si O O Si O O O O O O Si Si O O O O O Si O O O O O Si O O Si Si Si O O O O O Si O Si O O Si O Si O O O O O O Si Si Si O Si O Si O O O O O Si Si Si O O O O O Hf O O O O O Hf O Hf O Hf O O O O Hf O O O O O Hf O Hf Hf O Hf O O Hf Hf O O O O Hf O O Hf O O Hf Hf O Hf Hf O Hf Hf O O O Hf O O O O Hf O Hf O O Hf Hf O O O O O O O Na Na O In In O In O O O O In O Na Na", "tags": "1000100101101101111100110000111110100111001011001001100111001011001001112222122121212212112222211222212112121122122112121111112121122112221111111111111111111111", "positions_angstrom": [[1.389, 3.107, 11.24], [0.858, 0.258, 6.767], [0.683, 7.931, 6.42], [0.767, 7.976, 8.05], [8.982, 6.445, 17.974], [5.648, 7.048, 6.674], [1.409, 3.101, 6.832], [4.199, 6.777, 12.558], [6.904, 7.275, 5.622], [3.944, 1.043, 11.743], [0.102, 9.923, 12.219], [8.52, 2.298, 8.295], [5.52, 4.622, 12.135], [4.639, 2.22, 12.632], [2.857, 6.079, 8.139], [2.734, 0.13, 12.416], [2.5, 6.577, 12.694], [5.715, 3.356, 13.129], [9.13, 7.74, 11.495], [1.911, 9.108, 10.383], [10.346, 3.455, 6.574], [1.143, 9.414, 5.886], [1.895, 2.834, 13.956], [9.377, 9.332, 11.277], [4.306, 6.373, 6.018], [8.108, 4.556, 7.073], [7.948, 8.412, 7.706], [8.141, 2.042, 5.822], [8.01, 10.161, 11.641], [7.724, 2.643, 9.64], [8.618, 5.275, 12.051], [2.331, 6.381, 10.905], [5.277, 6.124, 11.563], [8.178, 8.204, 6.086], [6.62, 0.013, 10.833], [1.36, 10.481, 8.29], [1.685, 6.778, 5.892], [3.305, 1.622, 10.342], [6.476, 9.363, 9.712], [1.792, 8.093, 12.78], [8.206, 0.493, 6.375], [6.148, 6.028, 7.822], [8.672, 3.665, 12.209], [6.993, 0.261, 7.47], [1.457, 5.245, 12.892], [1.695, 9.454, 11.956], [1.627, 2.932, 8.42], [8.802, 3.104, 6.898], [9.905, 9.49, 9.759], [5.395, 8.51, 7.403], [6.852, 3.969, 9.324], [8.835, 2.965, 10.766], [4.766, 6.231, 10.043], [9.749, 0.4, 6.89], [2.838, 5.842, 6.545], [2.361, 2.915, 9.926], [8.172, 6.499, 11.071], [6.693, 6.919, 11.596], [6.639, 9.308, 8.139], [1.596, 1.596, 6.199], [1.154, 3.659, 12.788], [2.412, 4.269, 6.26], [5.201, 10.497, 11.586], [6.768, 1.466, 10.154], [9.667, 7.594, 5.896], [8.064, 9.692, 5.38], [3.232, 5.778, 9.713], [0.899, 9.18, 9.141], [7.376, 5.182, 8.391], [8.239, 6.081, 9.492], [10.016, 3.345, 13.063], [3.35, 4.166, 9.837], [4.594, 6.535, 21.808], [4.264, 8.285, 23.619], [3.115, 10.035, 23.193], [7.072, 4.785, 23.573], [8.481, 8.279, 19.61], [9.517, 8.288, 23.616], [7.115, 10.039, 21.613], [0.492, 3.072, 18.114], [0.451, 1.285, 22.087], [9.349, 8.464, 16.05], [5.708, 4.784, 22.094], [0.182, 1.302, 16.174], [3.118, 3.035, 23.191], [1.82, 4.791, 23.569], [3.201, 1.313, 19.711], [7.121, 6.529, 21.611], [3.18, 2.836, 17.54], [7.37, 10.051, 19.538], [4.591, 3.035, 21.8], [4.59, 10.038, 21.808], [9.842, 6.539, 21.803], [1.819, 1.285, 23.559], [9.516, 4.791, 23.619], [2.148, 9.92, 19.456], [3.248, 4.796, 19.462], [8.371, 6.536, 23.196], [5.706, 1.288, 22.098], [9.514, 1.281, 23.615], [8.369, 3.036, 23.201], [5.886, 1.336, 19.94], [1.866, 3.039, 21.607], [1.95, 3.095, 19.488], [4.809, 4.824, 18.251], [7.121, 3.036, 21.615], [0.725, 1.261, 19.907], [9.842, 3.039, 21.811], [1.079, 7.08, 17.729], [10.005, 1.2, 18.194], [9.836, 10.036, 21.798], [7.075, 8.285, 23.565], [9.493, 4.513, 17.552], [1.866, 10.032, 21.606], [1.87, 6.535, 21.606], [7.324, 2.902, 19.482], [7.532, 6.436, 19.5], [4.26, 1.29, 23.619], [4.935, 8.337, 18.022], [3.118, 6.534, 23.194], [5.853, 3.02, 17.821], [4.57, 1.271, 18.304], [1.979, 6.562, 19.504], [2.823, 6.642, 14.413], [0.797, 4.855, 19.973], [0.75, 9.942, 18.025], [0.457, 4.79, 22.092], [3.56, 10.05, 17.835], [1.822, 8.287, 23.563], [8.48, 2.632, 17.717], [0.728, 8.238, 19.976], [8.369, 10.035, 23.195], [7.072, 1.29, 23.574], [9.877, 8.299, 18.046], [5.953, 8.401, 19.85], [4.262, 4.781, 23.614], [0.455, 8.289, 22.088], [5.704, 8.287, 22.095], [0.591, 4.736, 16.152], [6.059, 10.264, 17.966], [5.943, 4.665, 19.956], [8.501, 1.267, 19.82], [6.079, 6.426, 18.141], [3.282, 8.132, 19.443], [8.288, 4.551, 15.991], [9.498, 1.244, 14.117], [9.192, 6.354, 14.913], [7.355, 3.002, 12.917], [7.491, 9.634, 16.127], [2.026, 6.189, 16.127], [3.773, 6.349, 17.289], [7.134, 2.841, 15.902], [8.68, 10.112, 17.905], [5.578, 3.642, 14.705], [7.515, 0.95, 15.227], [8.458, 4.58, 19.459], [1.552, 2.822, 16.007], [5.861, 8.363, 16.208], [5.018, 6.743, 14.848], [0.974, 9.743, 15.72]]}, "structure_after_r2SCAN": {"cell_angstrom": [10.5, 10.5, 29.0], "elements": "O Si Si O O Si Si O O Si O O O O O O Si Si O O O O O Si O O O O O Si O O Si Si Si O O O O O Si O Si O O Si O Si O O O O O O Si Si Si O Si O Si O O O O O Si Si Si O O O O O Hf O O O O O Hf O Hf O Hf O O O O Hf O O O O O Hf O Hf Hf O Hf O O Hf Hf O O O O Hf O O Hf O O Hf Hf O Hf Hf O Hf Hf O O O Hf O O O O Hf O Hf O O Hf Hf O O O O O O O Na Na O In In O In O O O O In O Na Na", "tags": "1000100101101101111100110000111110100111001011001001100111001011001001112222122121212212112222211222212112121122122112121111112121122112221111111111111111111111", "positions_angstrom": [[1.302, 3.259, 11.091], [0.858, 0.258, 6.767], [0.683, 7.931, 6.42], [0.767, 7.976, 8.05], [8.793, 5.998, 17.41], [5.648, 7.048, 6.674], [1.409, 3.101, 6.832], [4.129, 7.162, 12.265], [6.904, 7.275, 5.622], [3.885, 1.024, 11.691], [0.101, 9.863, 12.219], [8.52, 2.298, 8.295], [5.377, 4.864, 12.243], [4.536, 2.322, 12.418], [2.857, 6.079, 8.139], [2.729, 0.069, 12.409], [2.518, 6.533, 12.539], [5.556, 3.445, 13.004], [9.153, 7.726, 11.44], [1.885, 9.019, 10.397], [10.346, 3.455, 6.574], [1.143, 9.414, 5.886], [1.94, 2.905, 13.646], [9.378, 9.315, 11.246], [4.306, 6.373, 6.018], [8.108, 4.556, 7.073], [7.948, 8.412, 7.706], [8.141, 2.042, 5.822], [8.02, 10.162, 11.612], [7.704, 2.632, 9.623], [8.528, 5.283, 12.033], [2.354, 6.194, 10.854], [5.236, 6.325, 11.51], [8.178, 8.204, 6.086], [6.604, 0.015, 10.83], [1.36, 10.481, 8.29], [1.685, 6.778, 5.892], [3.164, 1.547, 10.316], [6.465, 9.364, 9.709], [1.76, 8.02, 12.828], [8.206, 0.493, 6.375], [6.148, 6.028, 7.822], [8.579, 3.668, 12.168], [6.993, 0.261, 7.47], [1.138, 5.372, 12.798], [1.698, 9.382, 11.972], [1.627, 2.932, 8.42], [8.802, 3.104, 6.898], [9.907, 9.524, 9.74], [5.395, 8.51, 7.403], [6.852, 3.969, 9.324], [8.805, 2.95, 10.748], [4.802, 6.194, 9.967], [9.749, 0.4, 6.89], [2.838, 5.842, 6.545], [2.345, 2.91, 9.895], [8.159, 6.515, 11.032], [6.699, 7.017, 11.51], [6.639, 9.308, 8.139], [1.596, 1.596, 6.199], [1.023, 3.755, 12.641], [2.412, 4.269, 6.26], [5.184, 10.525, 11.581], [6.747, 1.454, 10.122], [9.667, 7.594, 5.896], [8.064, 9.692, 5.38], [3.303, 5.674, 9.654], [0.899, 9.18, 9.141], [7.376, 5.182, 8.391], [8.256, 6.077, 9.465], [9.926, 3.312, 12.99], [3.447, 4.067, 9.758], [4.394, 6.049, 21.222], [4.064, 7.798, 23.033], [2.915, 9.549, 22.607], [6.872, 4.299, 22.987], [8.279, 7.823, 19.026], [9.317, 7.802, 23.03], [6.915, 9.552, 21.027], [0.344, 2.566, 17.567], [0.251, 0.799, 21.5], [9.11, 8.047, 15.464], [5.508, 4.298, 21.508], [0.047, 0.886, 15.592], [2.918, 2.548, 22.604], [1.62, 4.304, 22.983], [3.012, 0.833, 19.154], [6.921, 6.043, 21.025], [3.054, 2.448, 17.058], [7.191, 9.586, 18.969], [4.391, 2.549, 21.214], [4.39, 9.551, 21.222], [9.642, 6.052, 21.217], [1.619, 0.799, 22.973], [9.316, 4.304, 23.033], [1.935, 9.447, 18.883], [3.078, 4.289, 19.028], [8.171, 6.049, 22.61], [5.506, 0.801, 21.512], [9.314, 0.795, 23.028], [8.169, 2.55, 22.615], [5.705, 0.85, 19.384], [1.666, 2.553, 21.021], [1.79, 2.631, 18.946], [4.569, 4.29, 17.735], [6.921, 2.549, 21.029], [0.535, 0.768, 19.34], [9.642, 2.553, 21.225], [0.905, 6.739, 17.085], [9.836, 0.72, 17.632], [9.636, 9.549, 21.212], [6.875, 7.798, 22.979], [9.364, 4.074, 17.076], [1.666, 9.546, 21.02], [1.67, 6.048, 21.02], [7.155, 2.433, 18.939], [7.303, 5.983, 18.897], [4.06, 0.803, 23.033], [4.711, 7.861, 17.496], [2.918, 6.048, 22.608], [5.692, 2.508, 17.313], [4.398, 0.782, 17.773], [1.829, 6.099, 18.866], [3.096, 6.121, 14.044], [0.588, 4.411, 19.315], [0.553, 9.497, 17.427], [0.257, 4.303, 21.506], [3.366, 9.57, 17.286], [1.622, 7.801, 22.977], [8.334, 2.185, 17.188], [0.528, 7.756, 19.372], [8.169, 9.548, 22.609], [6.872, 0.803, 22.988], [9.667, 7.852, 17.464], [5.775, 7.876, 19.263], [4.062, 4.295, 23.028], [0.255, 7.802, 21.502], [5.504, 7.8, 21.508], [0.47, 4.347, 15.749], [5.864, 9.792, 17.425], [5.752, 4.189, 19.381], [8.326, 0.788, 19.261], [5.856, 5.894, 17.504], [3.089, 7.7, 18.952], [8.209, 4.113, 15.473], [9.312, 0.952, 13.688], [9.165, 5.94, 14.452], [7.183, 3.058, 12.76], [7.264, 9.213, 15.559], [1.882, 5.776, 15.556], [3.419, 5.879, 17.002], [7.0, 2.433, 15.476], [8.477, 9.673, 17.32], [5.404, 3.565, 14.592], [7.276, 0.564, 14.687], [8.248, 4.131, 18.911], [1.405, 2.42, 15.569], [5.668, 7.922, 15.706], [5.251, 5.99, 14.702], [0.668, 9.27, 15.096]]}, "run_times": ["melt and quench of 2 cells with the learned potential PET-MAD, 64 runs (160 atoms): 1,886 to 6,805 s each on 4 vCPUs (AMD EPYC, Intel Xeon).", "r²SCAN relaxation, 128 runs (160 atoms): 115 to 591 s each on 16 vCPUs (AMD EPYC, Intel Xeon).", "HSE06 single point, 4 runs (160 atoms): 429 to 851 s each on 16 vCPUs (AMD EPYC, Intel Xeon)."]}